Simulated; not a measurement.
{"formula": "Cu3Mg2SbO6", "space_group": "R-3c", "property": "large polarons", "method": {"name": "r²SCAN, by Fröhlich's model and Feynman's solution of it, from the band masses, the Born charges and the vibrations at Γ", "program": "dft", "known_error": "In our tests on six simple semiconductors and halides, the electrons' coupling lay within 20% of the value that follows from measurements in five (listed by Devreese, arXiv:cond-mat/0004497) and was half of it in CuCl (whose measured phonon we took from memory), and holes, edges of d or f bands and compounds of Pb, Bi or Po weren't tested."}, "notes": ["Spin–orbit coupling is left out. Where an edge is made of the levels of Sb, other than s levels, it can change that carrier's mass severalfold, and the other values change with the mass.", "Masses are in electron masses, at the polar phonons' energy from each band edge, and α is the Fröhlich coupling. The model leaves out short-range forces, which can trap a carrier whatever its α.", "The remaining notes are on the crystal's structure and ground state.", "r²SCAN puts Cu's and Ag's filled d levels too high, so such a compound's gap is typically 0.8 to 1.5 eV too narrow, and can close."], "caution": "Some of these results are doubtful; see the notes after them.", "values": {"electron_frohlich_coupling": 0.86, "electron_polaron_binding_meV": 64, "electron_polaron_mass_m_e": 0.79, "hole_frohlich_coupling": 2.38, "hole_polaron_binding_meV": 182, "hole_polaron_mass_m_e": null, "mean_longitudinal_polar_phonon_meV": 74}, "structure": {"cell": {"a": 5.351, "c": 34.383}, "sites": [["Cu", "18e", 0.3482, 0, 0.25], ["Mg", "12c", 0, 0, 0.1671], ["Sb", "6b", 0, 0, 0], ["O", "36f", 0.0012, 0.3203, 0.5299]], "relaxed_in": "r²SCAN", "starting_structure": "a calculated one from the Open Quantum Materials Database"}, "ground_state": {"method": "r²SCAN", "program": "dft", "energy_above_hull_meV_per_atom": 0, "magnetic_order": "none"}, "notes_on_the_results": {"notes": ["ε∞ is 4.87 and ε₀ is 7.76, and 1/ε∞ − 1/ε₀, as a mean over directions, is 0.0764. The longitudinal polar modes that screen most lie between 57 and 93 meV.", "Electrons, at Γ: the conductivity mass is 0.68, and α uses ⟨√m⟩² = 0.68. Summed over the polar modes, α is 0.86, and with a mean phonon of 73 meV the length √(ħ/2mω) is 8.8 Å. The polaron is bound by 63.7 meV, and its mass is 0.79.", "Holes, at Γ: the conductivity mass is 4.9, and α uses ⟨√m⟩² = 5.2, over 2 bands. Summed over the polar modes, α is 2.38, and with a mean phonon of 74 meV the length √(ħ/2mω) is 3.1 Å. The polaron is bound by 182 meV, and its mass is 8.1. The bands' mixing, which is left out, would make the polaron heavier. By direction and band, the masses run from about 2.1 to 14 or more, so one mass stands for them only roughly. So heavy a carrier, with so short a length, may really be a small polaron, which this model doesn't describe. The band is no ellipsoid, and by a rough estimate its warping could change the polaron's mass by over a fifth. So the polaron's mass counts as no value.", "Each band within 0.12 eV of an edge is calculated out to 0.4 Å⁻¹ from it, and interpolated smoothly between the calculated directions. The conductivity mass is from the carriers' mean squared speed in those bands, by Boltzmann's weights. Their kT is set to two fifths of the phonons' energy, so that a parabolic band's current would be carried at that energy.", "For the coupling and the range of masses, a band is taken as a parabola in each direction, which understates α and the polaron's mass where it flattens further out. Where it doesn't reach the phonons' energy, the parabola is fitted where it comes nearest to that, and is rough. In the coupling, a split-off band counts by its Boltzmann factor at 300 K, or is left out if it's over 0.04 eV away and flat in some direction. A polaron's mass is the conductivity mass times the factor that Feynman's whole solution gives for the ellipsoid that best fits its band.", "With so narrow a calculated gap, ε∞ and a light band's mass can be far off, and the polarons' values with them."]}, "run_times": {"this_property": ["r²SCAN DFPT Γ-point phonons, permittivity and Born charges with their ground state (24 atoms, 100 k-points, further k-points of its own for the field's response): 13 min on 4 vCPUs (Intel Xeon Platinum 8488C).", "r²SCAN single point with band energies (24 atoms, 49 k-points, bands at 56 k-points): 12 s on 16 vCPUs (AMD EPYC).", "Together these used 57 vCPU-minutes."]}}